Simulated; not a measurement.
{"formula": "K3Na2AlF9", "space_group": "P-3m1", "property": "magnetic ground state among collinear orders", "method": {"name": "r²SCAN", "program": "dft", "known_error": "On oxides and halides that come out as metals without a U in our tests, it told rightly whether a magnet has a net moment or is an antiferromagnet in 25 of 44, and gave moments to 32 of 38 that have no magnetic order. Its competing phases and elements may have used any of our builds. Put on one zero, their energies agreed within 0.13 meV per atom in nine of ten, but about one magnetic run in fifty ended in another state."}, "notes": ["The moments are spins alone, and a site's is that within a sphere whose radius is about 0.4 of its atom's shortest bond.", "A label such as F1 counts that element's sites, in the structure's order.", "r²SCAN can give a metal moments that are too large, or that the real one lacks, and can choose the wrong order."], "caution": "Some of these results are doubtful; see the notes after them.", "values": {"magnetic_order": "ferromagnetic", "kind_of_order_is_decided_in_this_method": false, "net_moment_μB_per_formula_unit": 1.0, "magnetisation_T": 0.056, "site_moments_μB": {"F1": 0.33}, "spin_polarisation_at_fermi_level_percent": -97, "whole_band_gap_of_the_insulating_spin_eV": 8.06, "list_of_orders": [{"order": "parallel spins", "energy_meV_per_magnetic_atom": 0}, {"order": "spins opposed in none of the F1–F1 pairs at 2.86 Å, none at 4.95 Å and all at 7.39 Å", "energy_meV_per_magnetic_atom": 0.0}, {"order": "spins opposed in 1/3 of the F1–F1 pairs at 2.86 Å, 2/3 at 4.95 Å and all at 7.39 Å", "energy_meV_per_magnetic_atom": 28}, {"order": "spins opposed in 2/3 of the F1–F1 pairs at 2.86 Å, 2/3 at 4.95 Å and none at 7.39 Å (0.2 μB on F)", "energy_meV_per_magnetic_atom": 33}]}, "structure": {"cell": {"a": 5.718, "c": 7.389}, "sites": [["K", "1a", 0, 0, 0], ["K", "2d", "1/3", "2/3", 0.3292], ["Na", "2d", "1/3", "2/3", 0.8014], ["Al", "1b", 0, 0, 0.5], ["F", "3e", 0.5, 0, 0], ["F", "6i", 0.149, 0.851, 0.6413]], "relaxed_in": "r²SCAN", "starting_structure": "a calculated one from the Alexandria database"}, "ground_state": {"method": "r²SCAN", "program": "dft", "energy_above_hull_meV_per_atom": 44}, "notes_on_the_results": {"notes": ["By their coarse meshes of k-points, the list's energies can be several meV off.", "The polarisation is averaged over about 0.1 eV, and is negative since it favours the minority spin.", "The magnetic order is undecided, since the lowest states are too close to rank with confidence. One of them has opposed spins and no net moment, and the values are for another.", "This is the lowest state found from seven collinear starts. The list's distances and energies, per magnetic atom, are from rougher runs with fewer k-points, on the structure relaxed from parallel spins. With the full k-points, and relaxed only where that promised a gain, the best other state lies within 0.1 meV per magnetic atom of it. The list leaves out further states, from +33 up. The atoms that count as magnetic here are 1/3 of the F.", "The ground state's Fermi level lies about 0.2 eV below a gap of about 7.7 eV, with 1 hole between them for every 15 atoms. It is a half-metal, with its gap in the majority spin. The crystal's carriers and moments are those of holes in its anions' p bands. A functional without exact exchange spreads such holes too far, and so can a hybrid on the same symmetric structure. A real crystal would probably trap them, on single anions or in bonds between two, and not be a magnetic metal."]}}